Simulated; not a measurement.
{"material": "monolayer PtS₂ on Bi(0001)", "family": "contacts to monolayer semiconductors", "design": {"channel": "PtS2", "contact": "Bi", "face": null}, "system": "monolayer PtS₂ on Bi(0001)", "channel": "PtS₂", "contact": "Bi", "contact_structure": "arsenic type", "contact_face": "(0001)", "method": "One unstrained sheet on a slab of the contact, relaxed in r²SCAN+rVV10 by our DFT code, with 0.1 eV of Gaussian smearing, from a structure that the learned potential PET-MAD had chosen and relaxed. The free sheet's HSE06 band edges, with spin–orbit shifts from r²SCAN in VASP, are placed by the electrostatic potential at the sheet's innermost atoms. The values are the cells' weighted mean.", "check_against_measurements": {"summary": "Against published spectra of 18 monolayers on clean conductors (such as those of Bruix et al.), hole barriers were 0.20 eV off (root mean square, and 0.64 at worst), and the change from one channel to another 0.13 eV off, while three monolayer transistors' electron barriers (Xing et al. and Liu et al.) were 0.16 to 0.63 eV under the calculated ones. The change from one contact to another is much less sure: in those spectra it was 0.23 eV off, no better than predicting no change (0.20), and in devices, mostly of thicker flakes that were calculated as one sheet, it was 0.34 eV off against 0.42, a gain that rests on one laboratory's series, with only 5 of 14 large calculated changes measured at half their size or more. One more measured contact gave no result, as its relaxation didn't settle. A later comparison, with one spectrum each of MoSSe, WSSe, PtTe₂, phosphorene, arsenene and PbI₂ (such as that of Sakano et al.), was worse: their hole barriers were 0.38 eV off (0.73 for phosphorene), and a change of channel 0.41 eV, against 0.73 for predicting none. Beyond those, only the dichalcogenides of Mo and W, PtSe₂, InSe and GaSe were compared. The other properties, the metallic compounds and most of the other contacts weren't.", "properties": {"electron barrier": {"bar": "missed, with an error of 0.23 eV in a change of contact in spectra, against 0.20 for predicting no change, though it met the bar in devices and, over all the spectra, for a change of channel", "least_change_taken_as_resolved": "0.45 eV"}, "hole barrier": {"bar": "missed, with an error of 0.23 eV in a change of contact in spectra, against 0.20 for predicting no change, though it met the bar in devices and, over all the spectra, for a change of channel", "least_change_taken_as_resolved": "0.45 eV"}}, "failed": {"a barrier's change between two contacts, against spectra": "an error in a change of 0.23 eV, against a bar of 0.40 and 0.20 for predicting no change, though it beat that against devices"}}, "limits": "This is an ideal, clean and static contact to an undoped sheet, unlike a metal that is evaporated straight onto one. The free sheet's edges are moved rigidly, which leaves out the contact's screening of the gap and the mixing of their states. Barriers read from transistors can be far lower. Only pure Fe, Co and Ni have spin, and no charge density wave is looked for, though a contact's free top layer can relax into one. The sheet can shift one thin slab's work function by up to about 0.3 eV.", "definitions": "The electron barrier is the sheet's conduction edge less the Fermi level, and the hole barrier the Fermi level less its valence edge. The spacing is between the two facing planes of atoms. The work of separation parts the two without letting either relax.", "free_sheet": {"structure": "1T", "lattice_A": [3.523, 3.523], "ionisation_energy_eV": 6.964, "electron_affinity_eV": 4.313}, "values": {"electron_barrier_eV": 0.492, "hole_barrier_eV": 2.158, "work_function_of_slab_underside_eV": 4.232, "vacuum_level_change_on_adding_sheet_eV": 0.553, "rigid_work_of_separation_J_per_m2": 0.324, "spacing_between_outer_planes_A": 2.972}, "cells": [{"contact_thickness": "6 planes", "contact_strains": [0.0207, 0.0207], "area_A2": 129.0, "weight": 0.5, "values": {"electron_barrier_eV": 0.487, "hole_barrier_eV": 2.163, "work_function_of_slab_underside_eV": 4.228, "vacuum_level_change_on_adding_sheet_eV": 0.553, "rigid_work_of_separation_J_per_m2": 0.323, "spacing_between_outer_planes_A": 2.981}, "largest_force_eV_per_A": 0.013, "structure_from_learned_potential": {"cell_A": [[0.0, 12.205, 0.0], [-10.57, -6.103, 0.0], [0.0, 0.0, 29.224]], "symbols": ["Pt", "S", "S", "Pt", "S", "S", "Pt", "S", "S", "Pt", "S", "S", "Pt", "S", "S", "Pt", "S", "S", "Pt", "S", "S", "Pt", "S", "S", "Pt", "S", "S", "Pt", "S", "S", "Pt", "S", "S", "Pt", "S", "S", "Bi", "Bi", "Bi", "Bi", "Bi", "Bi", "Bi", "Bi", "Bi", "Bi", "Bi", "Bi", "Bi", "Bi", "Bi", "Bi", "Bi", "Bi", "Bi", "Bi", "Bi", "Bi", "Bi", "Bi", "Bi", "Bi", "Bi", "Bi", "Bi", "Bi", "Bi", "Bi", "Bi", "Bi", "Bi", "Bi", "Bi", "Bi", "Bi", "Bi", "Bi", "Bi"], "positions_A": [[-8.824, -3.05, 20.935], [-8.858, -1.027, 22.224], [-7.059, -1.996, 19.743], [-5.289, -3.046, 20.922], [-5.269, -1.028, 22.223], [-3.54, -2.005, 19.67], [-7.062, 0.007, 21.01], [-7.062, 2.081, 22.223], [-5.329, 1.013, 19.743], [-8.828, 3.061, 20.934], [-8.822, 5.112, 22.153], [-7.08, 4.064, 19.669], [-3.534, 0.009, 20.935], [-3.531, 2.064, 22.172], [-1.792, 1.017, 19.644], [-5.305, 3.068, 20.922], [-5.289, 5.12, 22.138], [-3.555, 4.058, 19.625], [-7.061, 6.116, 20.887], [-7.048, 8.126, 22.171], [-5.307, 7.15, 19.625], [-0.016, 0.006, 20.892], [-0.032, 2.034, 22.155], [1.745, 1.04, 19.644], [-1.783, 3.055, 20.889], [-1.806, 5.091, 22.14], [0.002, 4.065, 19.672], [-3.538, 6.109, 20.858], [-3.523, 8.123, 22.138], [-1.754, 7.122, 19.625], [-0.022, 6.1, 20.923], [-0.039, 8.142, 22.171], [1.77, 7.109, 19.743], [-1.772, 9.156, 20.888], [-1.763, 11.186, 22.154], [-0.002, 10.171, 19.643], [-0.007, 0.007, 16.696], [-1.534, 4.389, 16.747], [-4.478, 0.877, 16.702], [-7.587, -2.66, 16.701], [-3.034, 8.702, 16.745], [-6.022, 5.242, 16.745], [-9.09, 1.803, 16.704], [-6.519, 2.624, 15.189], [-8.052, 6.919, 15.138], [-0.564, 9.618, 15.139], [-3.532, 6.112, 15.161], [-9.586, -0.841, 15.193], [-1.973, 1.79, 15.14], [-5.052, -1.763, 15.189], [-8.556, 4.359, 12.656], [-10.066, -3.487, 12.656], [-2.517, -0.872, 12.656], [-5.537, 7.846, 12.656], [-1.007, 6.974, 12.656], [-4.027, 3.487, 12.656], [-7.047, 0.0, 12.656], [-4.53, 0.872, 11.102], [-6.04, 5.231, 11.102], [-9.06, 1.744, 11.102], [-1.51, 4.359, 11.102], [-7.55, -2.615, 11.102], [0.0, 0.0, 11.102], [-3.02, 8.718, 11.102], [-6.543, 2.615, 8.567], [-8.053, 6.974, 8.567], [-0.503, 9.59, 8.567], [-3.523, 6.102, 8.567], [-9.563, -0.872, 8.567], [-2.013, 1.744, 8.567], [-5.033, -1.744, 8.567], [-2.517, -0.872, 7.0], [-4.027, 3.487, 7.0], [-7.047, 0.0, 7.0], [-10.066, -3.487, 7.0], [-5.537, 7.846, 7.0], [-8.556, 4.359, 7.0], [-1.007, 6.974, 7.0]]}, "structure_after_dft": {"cell_A": [[0.0, 12.205, 0.0], [-10.57, -6.103, 0.0], [0.0, 0.0, 29.224]], "symbols": ["Pt", "S", "S", "Pt", "S", "S", "Pt", "S", "S", "Pt", "S", "S", "Pt", "S", "S", "Pt", "S", "S", "Pt", "S", "S", "Pt", "S", "S", "Pt", "S", "S", "Pt", "S", "S", "Pt", "S", "S", "Pt", "S", "S", "Bi", "Bi", "Bi", "Bi", "Bi", "Bi", "Bi", "Bi", "Bi", "Bi", "Bi", "Bi", "Bi", "Bi", "Bi", "Bi", "Bi", "Bi", "Bi", "Bi", "Bi", "Bi", "Bi", "Bi", "Bi", "Bi", "Bi", "Bi", "Bi", "Bi", "Bi", "Bi", "Bi", "Bi", "Bi", "Bi", "Bi", "Bi", "Bi", "Bi", "Bi", "Bi"], "positions_A": [[-8.825, -3.045, 20.91], [-8.868, -1.036, 22.204], [-7.057, -1.977, 19.72], [-5.286, -3.043, 20.883], [-5.253, -1.035, 22.202], [-3.542, -1.996, 19.62], [-7.061, 0.008, 21.019], [-7.061, 2.097, 22.202], [-5.345, 1.005, 19.718], [-8.823, 3.063, 20.909], [-8.817, 5.118, 22.106], [-7.085, 4.058, 19.62], [-3.535, 0.007, 20.907], [-3.532, 2.079, 22.127], [-1.796, 1.012, 19.605], [-5.306, 3.071, 20.882], [-5.283, 5.126, 22.075], [-3.558, 4.051, 19.564], [-7.059, 6.12, 20.836], [-7.032, 8.12, 22.128], [-5.312, 7.159, 19.564], [-0.015, 0.009, 20.85], [-0.038, 2.034, 22.107], [1.746, 1.051, 19.606], [-1.785, 3.057, 20.837], [-1.814, 5.091, 22.077], [0.014, 4.066, 19.623], [-3.538, 6.111, 20.789], [-3.518, 8.114, 22.076], [-1.742, 7.123, 19.566], [-0.021, 6.1, 20.886], [-0.05, 8.133, 22.129], [1.786, 7.099, 19.72], [-1.769, 9.156, 20.837], [-1.758, 11.18, 22.106], [0.007, 10.168, 19.606], [0.0, 0.0, 16.63], [-1.53, 4.395, 16.673], [-4.454, 0.869, 16.628], [-7.589, -2.679, 16.626], [-3.041, 8.686, 16.674], [-5.999, 5.23, 16.676], [-9.093, 1.812, 16.623], [-6.507, 2.618, 15.108], [-8.047, 6.906, 15.049], [-0.564, 9.62, 15.047], [-3.523, 6.104, 15.063], [-9.581, -0.844, 15.109], [-1.957, 1.783, 15.048], [-5.048, -1.772, 15.108], [-8.556, 4.359, 12.692], [-10.066, -3.487, 12.692], [-2.517, -0.872, 12.692], [-5.537, 7.846, 12.692], [-1.007, 6.974, 12.692], [-4.027, 3.487, 12.692], [-7.047, 0.0, 12.692], [-4.53, 0.872, 11.128], [-6.04, 5.231, 11.128], [-9.06, 1.744, 11.128], [-1.51, 4.359, 11.128], [-7.55, -2.615, 11.128], [0.0, 0.0, 11.128], [-3.02, 8.718, 11.128], [-6.543, 2.615, 8.736], [-8.053, 6.974, 8.736], [-0.503, 9.59, 8.736], [-3.523, 6.102, 8.736], [-9.563, -0.872, 8.736], [-2.013, 1.744, 8.736], [-5.033, -1.744, 8.736], [-2.517, -0.872, 7.158], [-4.027, 3.487, 7.158], [-7.047, 0.0, 7.158], [-10.066, -3.487, 7.158], [-5.537, 7.846, 7.158], [-8.556, 4.359, 7.158], [-1.007, 6.974, 7.158]]}}, {"contact_thickness": "8 planes", "contact_strains": [0.0207, 0.0207], "area_A2": 129.0, "weight": 0.5, "values": {"electron_barrier_eV": 0.497, "hole_barrier_eV": 2.154, "work_function_of_slab_underside_eV": 4.236, "vacuum_level_change_on_adding_sheet_eV": 0.553, "rigid_work_of_separation_J_per_m2": 0.326, "spacing_between_outer_planes_A": 2.964}, "largest_force_eV_per_A": 0.009, "structure_from_learned_potential": {"cell_A": [[0.0, 12.205, 0.0], [-10.57, -6.103, 0.0], [0.0, 0.0, 33.244]], "symbols": ["Pt", "S", "S", "Pt", "S", "S", "Pt", "S", "S", "Pt", "S", "S", "Pt", "S", "S", "Pt", "S", "S", "Pt", "S", "S", "Pt", "S", "S", "Pt", "S", "S", "Pt", "S", "S", "Pt", "S", "S", "Pt", "S", "S", "Bi", "Bi", "Bi", "Bi", "Bi", "Bi", "Bi", "Bi", "Bi", "Bi", "Bi", "Bi", "Bi", "Bi", "Bi", "Bi", "Bi", "Bi", "Bi", "Bi", "Bi", "Bi", "Bi", "Bi", "Bi", "Bi", "Bi", "Bi", "Bi", "Bi", "Bi", "Bi", "Bi", "Bi", "Bi", "Bi", "Bi", "Bi", "Bi", "Bi", "Bi", "Bi", "Bi", "Bi", "Bi", "Bi", "Bi", "Bi", "Bi", "Bi", "Bi", "Bi", "Bi", "Bi", "Bi", "Bi"], "positions_A": [[-12.61, 1.732, 24.955], [-12.607, 3.788, 26.19], [-10.867, 2.739, 23.664], [-9.092, 1.73, 24.913], [-9.109, 3.757, 26.175], [-7.33, 2.764, 23.666], [-10.859, 4.778, 24.908], [-10.883, 6.813, 26.16], [-9.073, 5.789, 23.694], [-12.614, 7.832, 24.878], [-12.598, 9.844, 26.161], [-10.829, 8.846, 23.646], [-7.33, 4.775, 24.957], [-7.363, 6.799, 26.244], [-5.564, 5.828, 23.766], [-9.098, 7.823, 24.945], [-9.114, 9.866, 26.193], [-7.308, 8.833, 23.764], [-10.848, 10.88, 24.91], [-10.839, 12.91, 26.175], [-9.079, 11.894, 23.664], [-3.795, 4.78, 24.945], [-3.775, 6.799, 26.244], [-2.046, 5.819, 23.693], [-5.568, 7.833, 25.029], [-5.566, 9.907, 26.242], [-3.834, 8.839, 23.761], [-7.334, 10.888, 24.955], [-7.328, 12.938, 26.174], [-5.586, 11.892, 23.689], [-3.81, 10.894, 24.941], [-3.795, 12.945, 26.158], [-2.061, 11.885, 23.643], [-5.567, 13.942, 24.909], [-5.554, 15.951, 26.194], [-3.813, 14.977, 23.646], [-0.028, 0.027, 20.768], [-1.524, 4.339, 20.764], [-4.512, 0.879, 20.769], [-7.581, -2.556, 20.726], [-2.964, 8.724, 20.726], [-6.076, 5.186, 20.726], [-9.067, 1.748, 20.723], [-6.543, 2.557, 19.16], [-8.078, 7.004, 19.213], [-0.459, 9.632, 19.156], [-3.541, 6.084, 19.208], [-9.624, -0.843, 19.156], [-2.025, 1.749, 19.177], [-5.008, -1.739, 19.208], [-8.556, 4.359, 16.687], [-10.066, -3.487, 16.687], [-2.517, -0.872, 16.687], [-5.537, 7.846, 16.687], [-1.007, 6.974, 16.687], [-4.027, 3.487, 16.687], [-7.047, 0.0, 16.687], [-4.53, 0.872, 15.13], [-6.04, 5.231, 15.13], [-9.06, 1.744, 15.13], [-1.51, 4.359, 15.13], [-7.55, -2.615, 15.13], [0.0, 0.0, 15.13], [-3.02, 8.718, 15.13], [-6.543, 2.615, 12.653], [-8.053, 6.974, 12.653], [-0.503, 9.59, 12.653], [-3.523, 6.102, 12.653], [-9.563, -0.872, 12.653], [-2.013, 1.744, 12.653], [-5.033, -1.744, 12.653], [-2.517, -0.872, 11.1], [-4.027, 3.487, 11.1], [-7.047, 0.0, 11.1], [-10.066, -3.487, 11.1], [-5.537, 7.846, 11.1], [-8.556, 4.359, 11.1], [-1.007, 6.974, 11.1], [-4.53, 0.872, 8.568], [-6.04, 5.231, 8.568], [-9.06, 1.744, 8.568], [-1.51, 4.359, 8.568], [-7.55, -2.615, 8.568], [0.0, 0.0, 8.568], [-3.02, 8.718, 8.568], [-0.503, 9.59, 7.0], [-2.013, 1.744, 7.0], [-5.033, -1.744, 7.0], [-8.053, 6.974, 7.0], [-3.523, 6.102, 7.0], [-6.543, 2.615, 7.0], [-9.563, -0.872, 7.0]]}, "structure_after_dft": {"cell_A": [[0.0, 12.205, 0.0], [-10.57, -6.103, 0.0], [0.0, 0.0, 33.244]], "symbols": ["Pt", "S", "S", "Pt", "S", "S", "Pt", "S", "S", "Pt", "S", "S", "Pt", "S", "S", "Pt", "S", "S", "Pt", "S", "S", "Pt", "S", "S", "Pt", "S", "S", "Pt", "S", "S", "Pt", "S", "S", "Pt", "S", "S", "Bi", "Bi", "Bi", "Bi", "Bi", "Bi", "Bi", "Bi", "Bi", "Bi", "Bi", "Bi", "Bi", "Bi", "Bi", "Bi", "Bi", "Bi", "Bi", "Bi", "Bi", "Bi", "Bi", "Bi", "Bi", "Bi", "Bi", "Bi", "Bi", "Bi", "Bi", "Bi", "Bi", "Bi", "Bi", "Bi", "Bi", "Bi", "Bi", "Bi", "Bi", "Bi", "Bi", "Bi", "Bi", "Bi", "Bi", "Bi", "Bi", "Bi", "Bi", "Bi", "Bi", "Bi", "Bi", "Bi"], "positions_A": [[-12.61, 1.732, 24.884], [-12.607, 3.803, 26.104], [-10.871, 2.736, 23.581], [-9.09, 1.733, 24.826], [-9.114, 3.758, 26.085], [-7.329, 2.775, 23.583], [-10.861, 4.781, 24.813], [-10.889, 6.814, 26.055], [-9.061, 5.79, 23.601], [-12.612, 7.835, 24.767], [-12.591, 9.838, 26.056], [-10.817, 8.847, 23.544], [-7.33, 4.782, 24.888], [-7.374, 6.791, 26.183], [-5.562, 5.849, 23.7], [-9.096, 7.824, 24.863], [-9.123, 9.858, 26.107], [-7.29, 8.824, 23.698], [-10.844, 10.88, 24.815], [-10.833, 12.905, 26.084], [-9.068, 11.892, 23.582], [-3.791, 4.783, 24.863], [-3.758, 6.793, 26.182], [-2.047, 5.829, 23.6], [-5.566, 7.836, 24.997], [-5.565, 9.925, 26.179], [-3.849, 8.831, 23.694], [-7.328, 10.89, 24.884], [-7.322, 12.945, 26.083], [-5.59, 11.886, 23.596], [-3.811, 10.898, 24.857], [-3.788, 12.953, 26.053], [-2.062, 11.878, 23.54], [-5.564, 13.947, 24.814], [-5.538, 15.947, 26.108], [-3.816, 14.986, 23.543], [-0.023, 0.036, 20.668], [-1.531, 4.326, 20.666], [-4.492, 0.868, 20.669], [-7.583, -2.548, 20.619], [-2.943, 8.716, 20.622], [-6.081, 5.166, 20.619], [-9.061, 1.742, 20.625], [-6.538, 2.546, 19.043], [-8.072, 7.003, 19.103], [-0.448, 9.628, 19.041], [-3.539, 6.075, 19.102], [-9.624, -0.844, 19.04], [-2.017, 1.744, 19.055], [-4.998, -1.744, 19.1], [-8.556, 4.359, 16.693], [-10.066, -3.487, 16.693], [-2.517, -0.872, 16.693], [-5.537, 7.846, 16.693], [-1.007, 6.974, 16.693], [-4.027, 3.487, 16.693], [-7.047, 0.0, 16.693], [-4.53, 0.872, 15.123], [-6.04, 5.231, 15.123], [-9.06, 1.744, 15.123], [-1.51, 4.359, 15.123], [-7.55, -2.615, 15.123], [0.0, 0.0, 15.123], [-3.02, 8.718, 15.123], [-6.543, 2.615, 12.765], [-8.053, 6.974, 12.765], [-0.503, 9.59, 12.765], [-3.523, 6.102, 12.765], [-9.563, -0.872, 12.765], [-2.013, 1.744, 12.765], [-5.033, -1.744, 12.765], [-2.517, -0.872, 11.198], [-4.027, 3.487, 11.198], [-7.047, 0.0, 11.198], [-10.066, -3.487, 11.198], [-5.537, 7.846, 11.198], [-8.556, 4.359, 11.198], [-1.007, 6.974, 11.198], [-4.53, 0.872, 8.801], [-6.04, 5.231, 8.801], [-9.06, 1.744, 8.801], [-1.51, 4.359, 8.801], [-7.55, -2.615, 8.801], [0.0, 0.0, 8.801], [-3.02, 8.718, 8.801], [-0.503, 9.59, 7.222], [-2.013, 1.744, 7.222], [-5.033, -1.744, 7.222], [-8.053, 6.974, 7.222], [-3.523, 6.102, 7.222], [-6.543, 2.615, 7.222], [-9.563, -0.872, 7.222]]}}], "run_times": ["starting structure from the learned potential PET-MAD, 2 runs (78 to 92 atoms): 31 to 44 s each on 16 vCPUs (Intel Xeon).", "r²SCAN+rVV10 relaxation in our DFT code, 2 runs (78 to 92 atoms): 538 to 1,008 s each on 16 vCPUs (AMD EPYC).", "r²SCAN+rVV10 single point in our DFT code, 2 runs (78 to 92 atoms): 103 to 451 s each on 60 vCPUs (AMD EPYC, Intel Xeon).", "r²SCAN+rVV10 single points on the whole and its two parts in our DFT code, 2 runs (78 to 92 atoms): 159 to 297 s each on 16 vCPUs (AMD EPYC)."]}